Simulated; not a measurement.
{"formula": "NbFe2B4", "space_group": "Immm", "property": "plasma frequency and Fermi velocity", "method": {"name": "r²SCAN", "program": "The DFT code and BoltzTraP2 26.3.1", "known_error": "In our tests on 28 metals, its plasma frequencies missed the measured ones by 13% in the median and were mostly too high, most of all in the magnets Fe and FeSn, at 1.7 and 2.6 times the measured."}, "notes": ["BoltzTraP2 interpolated the bands from 1352 irreducible k-points. The sums over the Fermi surface are at 300 K, without spin–orbit coupling. The plasma frequency is Drude's, unscreened. All electrons are taken to have one mean free path λ, which isn't calculated. Correlations that make electrons heavier are left out.", "These are the figures of the magnetic order that is given, and can change much with that order.", "The remaining notes are on the crystal's structure and ground state.", "r²SCAN puts the magnetic metals Cr, Fe and Co too low in energy beside many of their compounds, so one that has been made can seem unstable, most of all where that element is among its competing phases.", "r²SCAN can give a metal moments that are too large, or that the real one lacks, and can choose the wrong order."], "caution": "The crystal's structure or ground state is in some doubt; see the notes after the results.", "values": {"plasma_frequency_eV": 3.13, "rms_fermi_velocity_1e5_m_per_s": 3.2, "resistivity_times_mean_free_path_1e-16_ohm_m2": 17.0, "lowest_plasma_frequency_eV": 2.96, "highest_plasma_frequency_eV": 3.44, "resistivity_times_mean_free_path_along_best_axis_1e-16_ohm_m2": 14.1, "resistivity_times_mean_free_path_along_worst_axis_1e-16_ohm_m2": 19.3}, "structure": {"cell": {"a": 2.999, "b": 3.187, "c": 12.718}, "sites": [["Nb", "2a", 0, 0, 0], ["Fe", "4j", 0.5, 0, 0.1855], ["B", "4i", 0, 0, 0.4265], ["B", "4j", 0.5, 0, 0.3514]], "relaxed_in": "r²SCAN", "starting_structure": "a calculated one, made by putting other elements into a structure from the Materials Project or the Crystallography Open Database and relaxing it with the learned potential PET-OMat"}, "ground_state": {"method": "r²SCAN", "program": "dft", "energy_above_hull_meV_per_atom": 33, "magnetic_order": "antiferromagnetic"}, "notes_on_the_results": {"notes": ["The plasma frequency is 3.44 eV along a, 2.97 along c and 2.96 along b, with a root mean square of 3.13. On their own k-mesh, these sums have 0.32 states per eV and atom at the Fermi level.", "The resistivity times λ is 14.1 × 10⁻¹⁶ Ω m² along a, 18.7 along b and 19.3 along c, with a harmonic mean of 17.0.", "The remaining notes are on the crystal's structure and ground state.", "In its magnetic order, a distortion shifts atoms by up to 0.01 Å, which is averaged out in the structure that is given."]}, "run_times": {"this_property": ["r²SCAN single point with band energies, 6 runs (14 atoms, 768 k-points, spin-polarised): from 26 s (bands at 176 k-points) to 44 s (bands at 676 k-points) on 16 vCPUs (AMD EPYC), summing to 3.5 min.", "BoltzTraP2, band interpolation and Boltzmann transport, 3 runs (14 atoms, 10 bands): from 5 s (176 irreducible k-points) to 14 s (1,352 irreducible k-points) on 4 vCPUs (AMD EPYC), summing to 25 s.", "Together these used 58 vCPU-minutes."]}}